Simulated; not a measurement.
{"formula": "TiMn3Ir2Al2", "space_group": "P-4m2", "property": "plasma frequency and Fermi velocity", "method": {"name": "r²SCAN", "program": "The DFT code and BoltzTraP2 26.3.1", "known_error": "In our tests on 28 metals, its plasma frequencies missed the measured ones by 13% in the median and were mostly too high, most of all in the magnets Fe and FeSn, at 1.7 and 2.6 times the measured."}, "notes": ["BoltzTraP2 interpolated the bands from 1440 irreducible k-points. The sums over the Fermi surface are at 300 K, without spin–orbit coupling. The plasma frequency is Drude's, unscreened. All electrons are taken to have one mean free path λ, which isn't calculated. Correlations that make electrons heavier are left out.", "These are the figures of the magnetic order that is given, and can change much with that order.", "The remaining notes are on the crystal's structure and ground state.", "r²SCAN can give a metal moments that are too large, or that the real one lacks, and can choose the wrong order.", "r²SCAN's large moments on Mn made several metals' volumes over 5% too large in our tests."], "structure": {"cell": {"a": 4.398, "c": 5.841}, "sites": [["Ti", "1a", 0, 0, 0], ["Mn", "1c", 0.5, 0.5, 0.5], ["Mn", "2g", 0, 0.5, 0.27], ["Ir", "2g", 0, 0.5, 0.7592], ["Al", "1b", 0.5, 0.5, 0], ["Al", "1d", 0, 0, 0.5]], "relaxed_in": "r²SCAN", "starting_structure": "a calculated one from the Open Quantum Materials Database"}, "values": {"plasma_frequency_eV": 2.23, "rms_fermi_velocity_1e5_m_per_s": 2.44, "resistivity_times_mean_free_path_1e-16_ohm_m2": 27.2, "lowest_plasma_frequency_eV": 0.88, "highest_plasma_frequency_eV": 2.66, "resistivity_times_mean_free_path_along_best_axis_1e-16_ohm_m2": 19.5, "resistivity_times_mean_free_path_along_worst_axis_1e-16_ohm_m2": 135}, "ground_state": {"method": "r²SCAN", "program": "dft", "energy_above_hull_meV_per_atom": 1, "magnetic_order": "antiferromagnetic"}, "notes_on_the_results": {"notes": ["The plasma frequency is 2.66 eV in the ab plane and 0.88 along c, with a root mean square of 2.23. On their own k-mesh, these sums have 0.45 states per eV and atom at the Fermi level.", "The resistivity times λ is 19.5 × 10⁻¹⁶ Ω m² in the ab plane and 135 along c, with a harmonic mean of 27.2."]}, "run_times": {"this_property": ["r²SCAN single point with band energies, 13 runs (16 atoms, 384 k-points, spin-polarised): from 32 s (bands at 45 k-points) to 95 s (bands at 320 k-points) on 16 vCPUs (AMD EPYC), summing to 15 min.", "BoltzTraP2, band interpolation and Boltzmann transport, 5 runs (16 atoms, 16 bands): from 5 s (45 irreducible k-points) to 22 s (1,440 irreducible k-points) on 4 vCPUs (AMD EPYC), summing to 45 s.", "Together these used 4.1 vCPU-hours."]}}